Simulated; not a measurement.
{"formula": "K2Cd(CN)4", "space_group": "Fd-3m", "property": "relaxed structure and ground state", "method": {"name": "PBE", "program": "dft", "in_general": "The crystal is relaxed with density functional theory in a plane-wave PAW code, using PBE, a GGA functional, with spin. DFT starts from a learned potential's guess (PET-MAD or PET-OMat) where that lies near the starting structure, and from the starting structure too where the guess goes far. A few collinear magnetic orders are tried wherever a moment survives, and the relaxation keeps the starting symmetry unless such an order lowers it. All this is at 0 K, for perfectly ordered crystals, without zero-point energy, spin–orbit coupling, a Hubbard U or long-range dispersion forces."}, "structure": {"origin_choice": 2, "cell": {"a": 13.045}, "sites": [["K", "16c", 0, 0, 0], ["Cd", "8b", 0.375, 0.375, 0.375], ["C", "32e", 0.2768, 0.2768, 0.2768], ["N", "32e", 0.2251, 0.2251, 0.2251]], "relaxed_in": "PBE", "starting_structure": "a calculated one from the Materials Project", "before_relaxation": {"space_group": "Fd-3m", "origin_choice": 2, "cell": {"a": 13.063}, "sites": [["K", "16c", 0, 0, 0], ["Cd", "8b", 0.375, 0.375, 0.375], ["C", "32e", 0.2767, 0.2767, 0.2767], ["N", "32e", 0.2249, 0.2249, 0.2249]]}}, "values": {"volume_Å3_per_atom": 25.23, "density_g_per_cm3": 1.76, "formation_energy_eV_per_atom": -0.061, "band_gap_eV": 6.02, "least_direct_gap_eV": 6.1, "magnetic_order": "none"}, "notes_on_the_results": {"notes": ["Relaxed K₂Cd(CN)₄: space group Fd-3m, 22 atoms in the primitive cell, 25.23 Å³ per atom, 1.76 g/cm³", "Neighbours: K has 6 N at 2.97 Å [KN₆ octahedron, angles 77 to 103°]. Cd has 4 C at 2.22 Å [CdC₄ tetrahedron]. C has 1 N at 1.17 Å and 1 Cd at 2.22 Å (N–C–Cd 180°). N has 1 C at 1.17 Å and 3 K at 2.97 Å.", "Formation energy: −0.061 eV per atom, from bcc K (space group Im-3m), hcp Cd (space group P6_3/mmc), graphite (space group P6_3/mmc) and N₂ molecules.", "Magnetism: no moments survive from a start with parallel spins.", "Band gap (PBE): 6.02 eV, indirect, from X to Γ. The least direct gap is 6.10 eV, at X."]}, "run_times": {"this_calculation": ["The learned potential PET-MAD, first guess at the structure, which DFT may not use (22 atoms): 13 s on 4 vCPUs (AMD EPYC).", "PBE single point, 2 runs (22 atoms): 33 s (16 k-points, spin-polarised) and 37 s (4×4×4 k-mesh) on 4 vCPUs (Intel Xeon).", "PBE relaxation (22 atoms, 16 k-points, 5 steps): 15 s on 4 vCPUs (Intel Xeon).", "PBE single point with band energies, 3 runs (22 atoms, 16 k-points): from 10 s (bands at 18 k-points) to 55 s (bands at 22 k-points) on 4 vCPUs (Intel Xeon), summing to 86 s.", "Together these used 12 vCPU-minutes."]}}